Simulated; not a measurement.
{"formula": "Sc4Rh5Zn", "space_group": "P4/mmm", "property": "orbital make-up of the electronic states", "method": {"name": "r²SCAN, with Löwdin's projections of the states", "program": "our DFT code", "known_error": "In our tests on 61 crystals, our DFT code and VASP agreed within 0.05 eV on a centre and 1 point on a share nine times in ten, but another choice of orbitals often changes a share by 10 to 60% of itself, and typically moves a centre by 0.1 eV, or by 0.3 for an early metal's d and 0.7 for a metal's p."}, "notes": ["Our DFT code projects the states on free atoms' orbitals, made orthogonal by Löwdin's method, and our own script averages over energy, so counts and shares are approximate.", "A shell's centre is the mean energy of the middle 80% of its filled states, over all its element's atoms, and its marks are the means around their 10% and 90% points. Its count includes its share of the bonds, so a formally empty shell has one too.", "In our tests against measurement (in arXiv:1505.05245 and arXiv:2007.11150), r²SCAN put the d states of Zn and Cd 1.6 to 3.2 eV too high.", "Energies are from the Fermi level, and states are counted down to −12 eV, or −17 for Sc 3d and Zn 3d. A shell may have gaps between its marks, so its centre is a mean and needn't be a level. Weight in a distant band can pull a mark far out, and the centre too.", "Densities of states are of both spins, and are converged to about 5%, except beside narrow peaks and in dips. Those at the Fermi level are averaged over about 0.1 eV, so beside a steep edge they take in its tail.", "The rest of the states lies in shells that aren't named, such as most elements' outer s, or in no orbital, as between the atoms. Most metals' empty p shells aren't projected on, so their neighbours' counts and shares take in part of that weight.", "The d shell of Sc is wide enough to take in part of the neighbours' states, so its weight in the filled states and at the Fermi level can be too high."], "values": {"filled_shells": {"Sc 3d": {"electrons_per_atom": 1.8, "centre_eV": -2.55, "lower_mark_eV": -4.1, "upper_mark_eV": -0.7}, "Rh 4d": {"electrons_per_atom": 8.5, "centre_eV": -2.65, "lower_mark_eV": -4.0, "upper_mark_eV": -1.3}, "Zn 3d": {"electrons_per_atom": 10.0, "centre_eV": -7.06, "lower_mark_eV": -7.2, "upper_mark_eV": -6.5}}, "states_at_the_fermi_level_per_eV_per_atom": 0.25, "mean_states_per_eV_per_atom_in_ranges_from_the_fermi_level": {"−1.5 to 0 eV": 0.62, "−0.3 to 0 eV": 0.28, "0 to 0.3 eV": 0.23, "0 to 1.5 eV": 0.52}, "shares_at_the_fermi_level_percent": {"Sc 3d": 36, "Rh 4d": 31, "the rest": 33}, "states_at_the_fermi_level_per_eV_per_atom_of_its_element": {"Sc 3d": 0.22, "Rh 4d": 0.15, "Zn 3d": 0.007}}, "structure": {"cell": {"a": 3.182, "c": 15.639}, "sites": [["Sc", "2g", 0, 0, 0.1038], ["Sc", "2g", 0, 0, 0.3117], ["Rh", "1c", 0.5, 0.5, 0], ["Rh", "2h", 0.5, 0.5, 0.2054], ["Rh", "2h", 0.5, 0.5, 0.4097], ["Zn", "1b", 0, 0, 0.5]], "relaxed_in": "r²SCAN", "starting_structure": "a calculated one from the Open Quantum Materials Database"}, "ground_state": {"method": "r²SCAN", "program": "our DFT code", "energy_above_hull_meV_per_atom": 16, "magnetic_order": "none"}, "notes_on_the_results": {"notes": ["Within 1.5 eV of the Fermi level the density of states, per eV and atom and averaged over about 0.1 eV, is highest (1.37) at −1.40 eV. Within 1.5 eV of the Fermi level it is lowest (0.22) at +0.30 eV."]}, "run_times": {"this_property": ["Our DFT code, r²SCAN single point with density of states (10 atoms, 363 k-points, 2,205-point k-mesh for the density of states): 17 s on 16 vCPUs (AMD EPYC)."]}}